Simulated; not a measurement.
{"formula": "WSi2", "space_group": "I4/mmm", "property": "core-level shift in X-ray photoemission", "of": {"line": "Si 2p", "reference": "silicon, in space group 227"}, "method": {"name": "r²SCAN without spin–orbit coupling, with a core electron lifted to the Fermi level on one atom in a supercell of 27 atoms, and the valence electrons relaxed (ΔSCF). Our own script subtracts the reference crystal's result", "program": "VASP 6.6.1, with our DFT code and pydefect 0.10.1 for a charged supercell's images", "known_error": "In our tests on 43 lines of metals it missed the measured shifts by 0.3 eV on average, and Pd's and Pt's in intermetallics were about 0.6 too high."}, "notes": ["The reference is counted from its valence band's top, so the shift is higher than it would be from its Fermi level, by up to its gap. The reference's hole is corrected for its periodic images, and that is subtracted with it.", "A positive shift is a higher binding energy than the reference's. The initial-state part is from the level's depth in the ground state, and the screening part is positive where the hole is screened less well than in the reference. Satellites, vibrations and surfaces are left out.", "The level's depth is from the crystal's own cell, and the screening part from two runs of the supercell with the same settings, with the hole and without. There the hole's atom is a species of its own, and the others may have softer PAW files.", "The reference was calculated at its measured structure."], "caution": "Some of these results are doubtful; see the notes after them.", "structure": {"cell": {"a": 3.212, "c": 7.803}, "sites": [["W", "2a", 0, 0, 0], ["Si", "4e", 0, 0, 0.3349]], "relaxed_in": "r²SCAN", "starting_structure": "a measured one from the Crystallography Open Database"}, "values": {"binding_energy_from_the_fermi_level_eV": 99.84, "binding_energy_shift_eV": 1.05, "initial_state_part_eV": 1.01, "screening_part_eV": 0.03, "counted_from": "the Fermi level", "reference_counted_from": "the valence band's top"}, "ground_state": {"method": "r²SCAN", "program": "our DFT code", "energy_above_hull_meV_per_atom": 0, "magnetic_order": "none"}, "notes_on_the_results": {"notes": ["The supercell has few carriers with which to screen the hole, and its Fermi level rises by 0.4 eV, so the energy may be too high by up to that much.", "The remaining notes are on the crystal's structure and ground state.", "Learned potentials relaxed some other structures of this formula and put them higher, and DFT didn't calculate them, so one may still be lower."]}, "run_times": {"this_property": ["Our DFT code, r²SCAN DFPT permittivity and Born charges with their ground state (2 atoms, 9×9×9 k-mesh, 9×9×9 k-mesh for the density and further k-points of its own for the field's response): 3 s on 4 vCPUs (AMD EPYC).", "pydefect, image-charge correction: 2 s on 4 vCPUs (AMD EPYC).", "Its runs, timed or not, include those on its reference."]}}